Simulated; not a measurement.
{"formula": "MgWPd6", "space_group": "P4/mmm", "property": "relaxed structure and formation energy", "method": {"name": "r²SCAN", "program": "dft", "known_error": "On alloys and other crystals with few anions or none in our tests, it missed measured formation enthalpies by 0.05 eV per atom and volumes by 1.5% on average. Its competing phases and elements may have used one too. Put on one zero, their energies agreed within 0.13 meV per atom in nine of ten, but about one magnetic run in fifty ended in another state."}, "notes": ["A learned potential took the relaxation's first steps, and DFT finished it. No distortion of lower symmetry was looked for, except any that an order of spins or orbitals brings, so the crystal may be unstable against one.", "The values with spin–orbit coupling rest on a further run, with no atom moved. All the others leave it out.", "The hull is built from a list of measured and predicted phases of these elements, in the same method. Most of those were relaxed by a learned potential and then loosely by DFT, which in a few left the potential's cell as it was.", "In our tests the cohesive energies of 22 transition metals missed by 0.4 eV per atom on average, and a compound carries its elements' errors in proportion.", "The states at the Fermi level are averaged over about 0.1 eV.", "A label such as Pd1 counts that element's sites, in the structure's order.", "The formation energy is relative to hcp Mg, bcc W and fcc Pd (ferromagnetic in r²SCAN, unlike the real metal; the moments lower that metal by about 10 meV per Pd atom)."], "caution": "Some of these results are doubtful; see the notes after them.", "values": {"formation_energy_eV_per_atom": -0.29, "energy_above_hull_meV_per_atom": 13, "cohesive_energy_eV_per_atom": 4.57, "band_gap_eV": 0.0, "states_at_fermi_level_per_eV_per_atom": 0.31, "unenhanced_sommerfeld_coefficient_mJ_per_K2_per_mol_of_atoms": 0.73, "density_g_per_cm3": 11.72, "volume_Å3_per_atom": 14.99, "magnetic_order": "none", "formation_energy_with_spin_orbit_eV_per_atom": -0.285, "band_gap_with_spin_orbit_eV": 0.0, "states_at_fermi_level_with_spin_orbit_per_eV_per_atom": 0.32, "dimensions_of_bonding": 3, "is_polar": false, "nearest_neighbours_Å": {"Pd–Pd": 2.71, "W–Pd": 2.71, "Mg–Pd": 2.76}, "neighbours": {"Mg": "12 Pd (4 at 2.76 and 8 at 2.83 Å) [cuboctahedron]", "W": "12 Pd (8 at 2.71 and 4 at 2.76 Å) [cuboctahedron]", "Pd1": "4 Mg at 2.76 Å and 8 Pd at 2.83 Å [cuboctahedron]", "Pd2": "8 Pd at 2.71 Å and 4 W at 2.76 Å [cuboctahedron]", "Pd3": "2 W at 2.71 Å, 8 Pd (2 at 2.71, 4 at 2.76 and 2 at 2.83 Å) and 2 Mg at 2.83 Å [cuboctahedron]"}, "shortest_distances_of_other_pairs_Å": {"Mg–Mg": 3.91, "W–W": 3.91, "Mg–W": 3.93}, "lowest_mixture_of_other_formulas": [{"formula": "Mg2WPd9", "space_group": "P4/mmm", "share_of_atoms": 0.75, "formation_energy_eV_per_atom": -0.345, "structure_is_from": "Alexandria"}, {"formula": "WPd8", "space_group": "I4/mmm", "share_of_atoms": 0.211, "formation_energy_eV_per_atom": -0.107, "structure_is_from": "Alexandria"}, {"formula": "W", "share_of_atoms": 0.039}], "energy_above_that_mixture_meV_per_atom": -9}, "structure": {"cell": {"a": 3.908, "c": 7.853}, "sites": [["Mg", "1a", 0, 0, 0], ["W", "1b", 0, 0, 0.5], ["Pd", "1c", 0.5, 0.5, 0], ["Pd", "1d", 0.5, 0.5, 0.5], ["Pd", "4i", 0, 0.5, 0.2606]], "relaxed_in": "r²SCAN", "before_relaxation": {"source": "a calculated one from the Alexandria database", "space_group": "P4/mmm", "cell": {"a": 3.944, "c": 7.923}, "sites": [["Mg", "1a", 0, 0, 0], ["W", "1b", 0, 0, 0.5], ["Pd", "1c", 0.5, 0.5, 0], ["Pd", "1d", 0.5, 0.5, 0.5], ["Pd", "4i", 0, 0.5, 0.2605]]}}, "notes_on_the_results": {"notes": ["The crystal lies 13 meV per atom above another structure of this formula, one built by analogy with a form of MgPd₆Sb, in space group P4/mmm too but with its atoms arranged differently. That structure has a formation energy of −0.303 eV per atom and 14.9 Å³ per atom, and is listed with 8 atoms in its primitive cell. On its own mesh of k-points, that structure's gap is zero in r²SCAN.", "The relaxed crystal is itself among the listed phases, one from Alexandria.", "No lower state came from starting with parallel or opposed spins."]}, "run_times": {"relaxation_and_ground_state": ["The learned potential PET-MAD, first guess at the structure, which DFT may not use (8 atoms): 13 s on 4 vCPUs (AMD EPYC).", "r²SCAN single point, 11 runs: from 6 s (8 atoms, 294 k-points, light settings) to 28 s (16 atoms, 150 k-points, spin-polarised, light settings) on 4 vCPUs, summing to 2.8 min.", "r²SCAN single point (16 atoms, 150 k-points, spin-polarised, light settings): 18 s on 16 vCPUs (AMD EPYC).", "r²SCAN relaxation (8 atoms, 294 k-points, 6 steps): 13 s on 4 vCPUs (Intel Xeon 6975P-C).", "r²SCAN single point with band energies (8 atoms, 384 k-points, bands at 186 k-points): 13 s on 4 vCPUs (Intel Xeon 6975P-C).", "r²SCAN single point with density of states (8 atoms, 144 k-points, 1,152-point k-mesh for the density of states): 6 s on 4 vCPUs (AMD EPYC 9R45).", "r²SCAN+SOC single point with density of states (8 atoms, 144 k-points, 1,152-point k-mesh for the density of states): 25 s on 4 vCPUs (AMD EPYC 9R45).", "Together these used 21 vCPU-minutes."]}}